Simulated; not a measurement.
{"formula": "SnO2", "space_group": "P4_2/mnm", "property": "a dopant's or impurity's charge states, levels and formation energy", "of": {"defect": "interstitial Ag"}, "series": ["Guests between the atoms in SnO2 (P4_2/mnm)", "Ag between the atoms in different crystals"], "results": {"r²SCAN": {"method": {"name": "r²SCAN supercell at one k-point, searched from several starting structures in PBEsol, corrected for its size, and set against HSE06's band edges, with the energies of the states that are stable or nearly so from a larger supercell of 144 atoms", "program": "VASP 6.6.1 for the supercells and the alignment of the band edges, and our DFT code for the host's permittivities, gap in HSE06 and competing phases, with our own scripts for the search, the relaxations and the size correction", "known_error": "As it's run here, against 10 measured levels of interstitials (all in Si or Ge), this method was 0.08 eV off on average, or 7% of the gap (18% at worst), where guessing mid-gap is 27% off. Any that it didn't find in the gap (2) count as at its edge. That passed our mark. As it's run here, against 33 measured levels of 4d and 5d metals on a site (21 in Si or Ge), this method was 0.18 eV off on average, or 14% of the gap (35% at worst), and mostly too high, where guessing mid-gap is 26% off. Any that it didn't find in the gap (5) count as at its edge. That passed our mark. The tests of the method as it's run here weren't blind: the calculation, and our rules for which values count, were refined after results on those cases had been seen, though nothing was fitted to them. Formation energies were checked only for 8 interstitial 3d metals in Si, and were 0.43 eV (16%) from measured ones on average, and mostly too low.", "formation_energies": "They are VASP's, all lowered by 0.13 eV, which is our DFT code's difference from it on single points at a charge of +2, each with its own elements. That is because VASP's PAW files here are lighter."}, "values": {"host_band_gap_in_HSE06_eV": 2.85, "stable_charges": [3, 2, 1, 0], "further_charges_may_be_stable": true, "transition_levels": [{"charges": "+3/+2", "above_valence_band_eV": 0.62, "below_conduction_band_eV": 2.23}, {"charges": "+2/+1", "above_valence_band_eV": 1.43, "below_conduction_band_eV": 1.42}, {"charges": "+1/0", "rests_on": "a hydrogen-like model with r²SCAN's band mass", "above_valence_band_eV": 2.83, "below_conduction_band_eV": 0.02, "kind": "shallow donor"}], "formation_energy_with_fermi_level_at_valence_band_top_eV": {"+3": -0.26, "+2": 0.37, "+1": 1.8, "0": 4.62}, "formation_energy_with_fermi_level_in_mid_gap_eV": 3.22, "growth_for_these_energies": {"favours_the_defect": "most", "chemical_potentials_from_elements_at_0_K_eV": {"Ag": 0.0}, "in_equilibrium_with": ["elemental Ag"]}, "unpaired_electrons": {"+3": 0, "+2": 1, "+1": 0}, "capture_of_a_carrier": {"charge_before": 1, "captures": "hole", "zero_phonon_line_eV": 1.43, "relaxation_energy_eV": null, "mean_phonon_energy_meV": null, "huang_rhys_factor": null, "classical_barrier_to_nonradiative_capture_eV": null, "emission_peak_if_radiative_eV": null, "emission_width_at_300_K_eV": null}}, "bader_charges": {"method": "Bader's partition of r²SCAN's density in our DFT code, on VASP's structures and spins, in units of e. They are usually much smaller than formal charges.", "by_the_cell's_charge": {"+3": {"guest": 1.1, "nearest_neighbours": [{"element": "O", "count": 6, "mean_charge": -1.18, "in_the_perfect_crystal": -1.31}]}, "+2": {"guest": 0.86, "nearest_neighbours": [{"element": "O", "count": 6, "mean_charge": -1.23, "in_the_perfect_crystal": -1.31}]}, "+1": {"guest": 0.5, "nearest_neighbours": [{"element": "O", "count": 4, "mean_charge": -1.25, "in_the_perfect_crystal": -1.31}]}}}, "second_code": {"method": "Our DFT code repeated the stable states in r²SCAN as single points on VASP's structures and spins, with its own PAW files and its own energies of the elements. It then searched each for a lower electronic state, with the spin free and the atoms held. The structures, the band edges, any change in a larger supercell and any hydrogen-like estimate are taken from the first calculation, so those aren't checked.", "levels_above_valence_band": {"(+3/+2)": {"VASP_eV": 0.62, "dft_eV": 0.67, "difference_as_percent_of_the_gap": 1.5}, "(+2/+1)": {"VASP_eV": 1.43, "dft_eV": 1.45, "difference_as_percent_of_the_gap": 0.7}}, "formation_energy_from_the_elements_in_mid_gap": {"VASP_eV": 3.35, "dft_eV": 3.22, "difference_as_percent": -3.9}, "search_by_charge": {"+3": "It found no state more than 0.05 eV lower.", "+2": "It found no state more than 0.05 eV lower.", "+1": "It found no state more than 0.05 eV lower."}}, "g0w0": {"method": "Our DFT code ran G₀W₀ from r²SCAN, without spin–orbit coupling, on the host's own cell, with a k-mesh of 5×3×3, and on the defect's closed shells, with the supercell's 72 sites and one k-point. A closed shell's quasiparticle gives the level with the atoms held, and our own code corrects that for the cell's size, taking its charge as a point. VASP's energy of the relaxation that follows is added where an electron leaves, and subtracted where one arrives. A level that takes several electrons at once is the mean of its steps. These levels weren't converged in the cell's size or checked against measurements, and a d or f level can depend strongly on the functional from which G₀W₀ starts.", "host's_gap_eV": 3.28, "levels": {"(+3/+2)": {"r²SCAN's_level_as_percent_of_HSE06's_gap": 22, "G₀W₀'s_level_above_its_valence_band_eV": 0.42, "as_percent_of_its_gap": 13, "steps": [{"from_charge": 3, "to_charge": 2, "G₀W₀'s_level_with_the_atoms_held_eV": 1.18, "r²SCAN's_relaxation_energy_eV": 0.76}]}, "(+2/+1)": {"r²SCAN's_level_as_percent_of_HSE06's_gap": 50, "G₀W₀'s_level_above_its_valence_band_eV": 1.2, "as_percent_of_its_gap": 36, "steps": [{"from_charge": 1, "to_charge": 2, "G₀W₀'s_level_with_the_atoms_held_eV": 0.2, "r²SCAN's_relaxation_energy_eV": 1.02, "change_in_a_larger_supercell_eV": -0.03, "doubt": "With the atoms held in the first supercell, the carrier may be mixed with its band, so this relaxation energy isn't settled, and the level is less sure."}]}}}}, "HSE06": {"method": {"name": "HSE06 supercell at one k-point, with the atoms relaxed from where r²SCAN left them after a search in PBEsol, and corrected for its size, with r²SCAN's changes of energy in a larger supercell of 144 atoms", "program": "Our DFT code, after the semilocal runs in VASP 6.6.1, with our own scripts for the search, the relaxations and the size correction", "known_error": "As it's run here, against 9 measured levels of interstitials (all in Si or Ge), this method was 0.13 eV off on average, or 12% of the gap (28% at worst), where guessing mid-gap is 26% off. Any that it didn't find in the gap (2) count as at its edge. That missed our pass mark, since it lacked over a fifth of the levels. It gave no value for 1 more. As it's run here, against 33 measured levels of 4d and 5d metals on a site (21 in Si or Ge), this method was 0.12 eV off on average, or 10% of the gap (32% at worst), and mostly too high, where guessing mid-gap is 26% off. Any that it didn't find in the gap (6) count as at its edge. That passed our mark. The tests of the method as it's run here weren't blind: the calculation, and our rules for which values count, were refined after results on those cases had been seen, though nothing was fitted to them."}, "values": {"host_band_gap_eV": 2.86, "stable_charges": [3, 2, 1, 0], "transition_levels": [{"charges": "+3/+2", "above_valence_band_eV": 0.33, "below_conduction_band_eV": 2.53}, {"charges": "+2/+1", "above_valence_band_eV": 1.25, "below_conduction_band_eV": 1.61}, {"charges": "+1/0", "rests_on": "a hydrogen-like model with r²SCAN's band mass", "above_valence_band_eV": 2.84, "below_conduction_band_eV": 0.03, "kind": "shallow donor"}], "capture_of_a_carrier": {"charge_before": 2, "captures": "electron", "zero_phonon_line_eV": 1.61, "relaxation_energy_eV": 1.12, "mean_phonon_energy_meV": 58, "huang_rhys_factor": null, "classical_barrier_to_nonradiative_capture_eV": 0.05, "emission_peak_if_radiative_eV": null, "emission_width_at_300_K_eV": null}}}, "DD-RSH-CAM": {"method": {"name": "DD-RSH-CAM supercell at one k-point, with the atoms relaxed from where r²SCAN left them after a search in PBEsol, and corrected for its size, with r²SCAN's changes of energy in a larger supercell of 144 atoms", "program": "Our DFT code, after the semilocal runs in VASP 6.6.1, with our own scripts for the search, the relaxations and the size correction", "known_error": "As it's run here, against 9 measured levels of interstitials (all in Si or Ge), this method was 0.23 eV off on average, or 20% of the gap (54% at worst), and mostly too high, where guessing mid-gap is 26% off. Any that it didn't find in the gap (2) count as at its edge. That missed our pass mark, since it lacked over a fifth of the levels. It gave no value for 1 more. As it's run here, against 31 measured levels of 4d and 5d metals on a site (21 in Si or Ge), this method was 0.17 eV off on average, or 13% of the gap (32% at worst), and mostly too high, where guessing mid-gap is 25% off. Any that it didn't find in the gap (6) count as at its edge. That passed our mark. It gave no value for 2 more. The tests of the method as it's run here weren't blind: the calculation, and our rules for which values count, were refined after results on those cases had been seen, though nothing was fitted to them."}, "values": {"host_band_gap_eV": 4.14, "stable_charges": [3, 2, 1, 0], "further_charges_may_be_stable": true, "transition_levels": [{"charges": "+3/+2", "above_valence_band_eV": 0.98, "below_conduction_band_eV": 3.16}, {"charges": "+2/+1", "above_valence_band_eV": 2.19, "below_conduction_band_eV": 1.95}, {"charges": "+1/0", "rests_on": "a hydrogen-like model with r²SCAN's band mass", "above_valence_band_eV": 4.12, "below_conduction_band_eV": 0.03, "kind": "shallow donor"}], "capture_of_a_carrier": {"charge_before": 1, "captures": "hole", "zero_phonon_line_eV": 2.19, "relaxation_energy_eV": 1.47, "mean_phonon_energy_meV": 46, "huang_rhys_factor": null, "classical_barrier_to_nonradiative_capture_eV": 0.09, "emission_peak_if_radiative_eV": null, "emission_width_at_300_K_eV": null}}}}, "agreement": "The functionals r²SCAN, HSE06 and DD-RSH-CAM agree that this defect can turn positive (a donor level), and that it is stable at a charge of +3, +2, +1 and 0. A level counts here however deep it is, and needn't dope the crystal. Further charges may be stable in r²SCAN and DD-RSH-CAM. Of the levels that can be compared, (+3/+2) differs most: r²SCAN, HSE06 and DD-RSH-CAM put it 22%, 12% and 24% of the way up their gaps, and differ by 12% of the gap. These results aren't independent: the hybrids start from r²SCAN's structures and spins, or from each other's, and try no other charge, and r²SCAN takes HSE06's band edges.", "formation_energy_from_the_elements_in_mid_gap": {"about": "The guest comes from its element at 0 K, and any atom that it replaces returns to its own, so no compound limits their chemical potentials. The Fermi level is in the middle of HSE06's gap, and each method has its own lowest charge there. The elements have r²SCAN's structures and magnetic orders in each method, but for weak moments and moves worth under 0.05 eV, and any change that r²SCAN found in a larger supercell is added in each. Unless it's noted otherwise, the r²SCAN and rev-vdW-DF2 values are VASP's, shifted by our DFT code's difference from it on single points in r²SCAN. The HSE06 value comes from the same code and supercells as its levels, with no dispersion forces. The rev-vdW-DF2 value comes from single points in VASP on r²SCAN's structures and spins, at each charge within 0.5 eV of the lowest in r²SCAN. HSE06's and rev-vdW-DF2's formation energies haven't been checked against measurements. The charge in mid-gap is +2 in r²SCAN, +1 in HSE06, +1 in rev-vdW-DF2.", "r²SCAN": {"program": "VASP, shifted towards our DFT code", "charge": 2, "energy_eV": 3.22}, "HSE06": {"program": "our DFT code", "charge": 1, "energy_eV": 3.41, "by_charge_with_fermi_level_at_valence_band_top_eV": {"+3": 0.39, "+2": 0.72, "+1": 1.98}}, "rev-vdW-DF2": {"program": "VASP, shifted towards our DFT code", "charge": 1, "energy_eV": 3.1}, "agreement": {"on_the_sign": "they agree", "spread_eV": 0.31, "spread_as_percent_of_the_mean_size": 10}}, "explaining_quantities": {"about": "These are for the first supercell, and the charges that came out stable, except those whose energy is only an estimate. Each functional relaxes from the last one's structure, and stops once it's predicted to gain under 8 meV more (16 in r²SCAN, after its first step), so distances may be a few hundredths of an Å off its own minimum, or still the last one's. One k-point can split bonds that should be equal, by as much as 6% for a soft centre in a narrow gap, and so a splitting of that size doesn't show a real distortion. A guest's move off its site may be false too. Orbitals are Kohn–Sham ones at the supercell's one k-point, which misses the band edges, and count from that functional's own valence-band top with no correction for the cell's charge, so they aren't transition levels. The nearest atoms needn't all be bonded.", "host_band_edges_on_r²SCAN's_structure_with_the_mean_potentials_aligned": {"r²SCAN": {"valence_band_top_eV": 0.0, "conduction_band_bottom_eV": 1.8}, "HSE06": {"valence_band_top_eV": -0.92, "conduction_band_bottom_eV": 1.93}}, "host_static_permittivity_in_r²SCAN_principal_values": [9.6, 12.0, 12.0], "r²SCAN": {"moments_and_shares": "within VASP's atomic spheres", "by_charge": {"+3": {"no_atom_moved_in_this_functional": true, "nearest_atoms_Å": {"O": [1.94, 1.94, 2.26, 2.26, 2.28, 2.28]}, "largest_move_of_a_host_atom_Å": 0.36, "the_cell's_moment_μB": 0, "highest_filled_orbital": {"eV": -0.32, "percent_on_the_guest": 6}, "lowest_empty_orbital": {"eV": 0.52, "percent_on_the_guest": 40}}, "+2": {"no_atom_moved_in_this_functional": true, "nearest_atoms_Å": {"O": [2.02, 2.03, 2.34, 2.34, 2.34, 2.34]}, "largest_move_of_a_host_atom_Å": 0.31, "the_cell's_moment_μB": 1, "moment_on_the_guest_μB": 0.4, "highest_filled_orbital": {"eV": 0.34, "percent_on_the_guest": 39}, "lowest_empty_orbital": {"eV": 1.15, "percent_on_the_guest": 45}}, "+1": {"no_atom_moved_in_this_functional": true, "nearest_atoms_Å": {"O": [2.19, 2.19, 2.2, 2.2], "Sn": [2.69, 2.7, 2.7, 2.72]}, "largest_move_of_a_host_atom_Å": 0.33, "the_cell's_moment_μB": 0, "highest_filled_orbital": {"eV": 0.58, "percent_on_the_guest": 46}, "lowest_empty_orbital": {"eV": 2.57, "percent_on_the_guest": 1}}}}, "HSE06": {"moments_and_shares": "Hirshfeld's and Voronoi's, in our DFT code", "by_charge": {"+3": {"nearest_atoms_Å": {"O": [1.9, 1.9, 2.24, 2.24, 2.26, 2.26]}, "largest_move_of_a_host_atom_Å": 0.35, "the_cell's_moment_μB": 0, "highest_filled_orbital": {"eV": -0.26, "percent_on_the_guest": 22}, "lowest_empty_orbital": {"eV": 1.81, "percent_on_the_guest": 37}}, "+2": {"nearest_atoms_Å": {"O": [2.0, 2.0, 2.33, 2.33, 2.33, 2.33]}, "largest_move_of_a_host_atom_Å": 0.31, "the_cell's_moment_μB": 1, "moment_on_the_guest_μB": 0.45, "highest_filled_orbital": {"eV": 0.47, "percent_on_the_guest": 30}, "lowest_empty_orbital": {"eV": 2.57, "percent_on_the_guest": 42}}, "+1": {"nearest_atoms_Å": {"O": [2.18, 2.18, 2.18, 2.19], "Sn": [2.69, 2.7, 2.71, 2.72]}, "largest_move_of_a_host_atom_Å": 0.31, "the_cell's_moment_μB": 0, "highest_filled_orbital": {"eV": 0.76, "percent_on_the_guest": 38}, "lowest_empty_orbital": {"eV": 3.69, "percent_on_the_guest": 1}}}}, "DD-RSH-CAM": {"moments_and_shares": "Hirshfeld's and Voronoi's, in our DFT code", "by_charge": {"+3": {"nearest_atoms_Å": {"O": [1.88, 1.88, 2.23, 2.23, 2.25, 2.25]}, "largest_move_of_a_host_atom_Å": 0.35, "the_cell's_moment_μB": 0, "highest_filled_orbital": {"eV": -0.21, "percent_on_the_guest": 18}, "lowest_empty_orbital": {"eV": 3.27, "percent_on_the_guest": 39}}, "+2": {"nearest_atoms_Å": {"O": [1.98, 1.98, 2.31, 2.31, 2.32, 2.32]}, "largest_move_of_a_host_atom_Å": 0.3, "the_cell's_moment_μB": 1, "moment_on_the_guest_μB": 0.5, "highest_filled_orbital": {"eV": 0.34, "percent_on_the_guest": 26}, "lowest_empty_orbital": {"eV": 4.21, "percent_on_the_guest": 41}}, "+1": {"nearest_atoms_Å": {"O": [2.16, 2.16, 2.17, 2.17], "Sn": [2.69, 2.7]}, "largest_move_of_a_host_atom_Å": 0.29, "the_cell's_moment_μB": 0, "highest_filled_orbital": {"eV": 0.79, "percent_on_the_guest": 35}, "lowest_empty_orbital": {"eV": 5.01, "percent_on_the_guest": 2}}}}}, "structure": {"host": {"relaxed_in": "r²SCAN", "relaxed_by": "our DFT code", "cell": {"a": 4.759, "c": 3.201}, "sites": [["Sn", "2a", 0, 0, 0], ["O", "4f", 0.3059, 0.3059, 0]], "starting_structure": "a measured one from the Crystallography Open Database"}, "defect_in_r²SCAN": {"supercell_vectors_Å": [[9.519, 0.0, 0.0], [0.0, 9.519, 0.0], [0.0, 0.0, 9.603]], "the_16_nearest_atoms_from_the_guest_by_charge_Å": {"+3": [["O", -1.08, 1.61, 0.0], ["O", 1.08, -1.61, 0.0], ["O", -1.45, -0.9, 1.48], ["O", 1.45, 0.91, -1.48], ["O", -1.46, -0.91, -1.49], ["O", 1.47, 0.91, 1.49], ["Sn", -2.73, 0.04, 0.0], ["Sn", 2.73, -0.04, 0.0], ["Sn", -0.04, -2.54, -1.66], ["Sn", 0.04, 2.54, -1.66], ["Sn", -0.04, -2.54, 1.66], ["Sn", 0.04, 2.54, 1.66], ["O", -0.93, -3.31, 0.0], ["O", 0.93, 3.31, 0.0], ["O", -0.88, 1.45, 3.14], ["O", 0.88, -1.45, 3.14]], "+2": [["O", -1.13, 1.68, 0.0], ["O", 1.13, -1.68, 0.0], ["O", -1.5, -0.95, -1.52], ["O", 1.5, 0.95, 1.53], ["O", -1.5, -0.95, 1.53], ["O", 1.5, 0.95, -1.53], ["Sn", -2.68, 0.04, 0.0], ["Sn", 2.68, -0.04, 0.0], ["Sn", 0.03, 2.51, -1.64], ["Sn", 0.03, 2.51, 1.64], ["Sn", -0.03, -2.51, 1.64], ["Sn", -0.02, -2.51, -1.64], ["O", -0.93, -3.32, 0.0], ["O", 0.93, 3.32, 0.0], ["O", -0.89, 1.44, -3.15], ["O", 0.89, -1.44, -3.15]], "+1": [["O", -1.13, 1.71, -0.78], ["O", 1.16, -1.69, -0.79], ["O", -1.68, -1.13, 0.86], ["O", 1.68, 1.14, 0.85], ["Sn", -2.57, 0.03, -0.79], ["Sn", 2.58, -0.02, -0.79], ["Sn", -0.02, -2.56, 0.87], ["Sn", 0.04, 2.57, 0.86], ["O", -1.43, -0.89, -2.3], ["O", 1.45, 0.9, -2.3], ["O", 0.91, -1.44, 2.37], ["O", -0.9, 1.46, 2.37], ["Sn", 0.01, -2.4, -2.38], ["Sn", 0.0, 2.42, -2.38], ["Sn", -2.4, 0.0, 2.45], ["Sn", 2.41, 0.02, 2.45]]}}}, "notes": {"on all the methods": ["Charges from +3 to −1 were calculated, in a supercell of 72 atoms whose images lie 9.5 Å apart. There, at one mean-value k-point, away from Γ, VASP relaxed 37 defect structures with PBEsol, and then, with r²SCAN, the best at each charge that the defect held. A relaxation stops, often at its first step in the second functional, once it is predicted to gain under 4 meV more in the first or 8 meV in the second (16 after its first step), and that gain is counted. One that runs out of steps may have up to 50 meV left. The size correction (after Kumagai and Oba) uses a static permittivity of 9.6 to 12.0 by axis. Of the structures in PBEsol, 20 began from random places, at charges of +3, +2 and +1. Where PBEsol left other forms near the best there, the lowest few were relaxed in r²SCAN too. Last, three in PBEsol began from the best structure of a nearby charge. That stage found no clearly lower state that is counted.", "Only its likeliest places and some random ones were calculated, so a lower one may have been missed.", "A guest that takes a host atom's site, and leaves that atom between the others, can count as this defect too, but the search often misses such forms. The values aren't compared with those of the two as separate defects, which may cost less.", "Only the nearest neighbours are listed, so longer bonds may be left out.", "Every value leaves out spin–orbit coupling, which in r²SCAN hardly changes the host's gap.", "The host was relaxed with its symmetry kept. On a coarser k-mesh that both codes took, VASP's gap with the supercell's PAW files differs from our DFT code's in HSE06 by −0.016 eV (−0.5%), and in DD-RSH-CAM by −0.038 eV (−0.9%).", "DD-RSH-CAM's share of exact exchange comes from the electronic permittivity in r²SCAN, and wasn't made self-consistent. Fitted to the screening in the random-phase approximation on r²SCAN's bands, its inverse range is 1.46 Å⁻¹.", "The search can still miss a lower structure. In 91 settled defects of a random sample, twelve further random starting structures at each charge that they held lowered the least energy at some Fermi level by over 0.1 eV in 11, in r²SCAN's first supercell. The median of those falls was 0.4 eV (17% of the gap), and the largest 1.9 eV. Counting unstable charges too, 27 of 424 states fell by over 0.1 eV. This record's values include no such further random structures.", "To scale any error here, 0.1 eV is 3.5% of this crystal's gap in HSE06. The tests and other runs of ours that the methods' notes cite mostly used earlier builds of the programs."], "on r²SCAN": ["Aligned by the mean electrostatic potential, HSE06's valence-band top lies 0.92 eV below r²SCAN's, and its conduction-band bottom 0.13 eV above r²SCAN's, whose gap is 1.80 eV with the supercell's settings. Unless it is said below, a deep level stays put while those edges move, so its depth changes by that edge's shift.", "With r²SCAN, VASP also relaxed the states that are stable or nearly so in a larger supercell, of 144 atoms whose images lie 13.5 Å apart, and corrected them likewise. That changed their energies by +0.07 eV at +3, +0.07 eV at +2 and +0.04 eV at +1. The results include those changes, while the structures and the relaxation that follows a capture are the first cell's. Any other charge takes the change of the nearest one that was repeated. Counting from the valence-band top, the first cell alone gave (+3/+2) at 0.63 eV; (+2/+1) at 1.46 eV; (+1/0) shallow, about 0.025 eV from the conduction-band bottom by a hydrogen-like model.", "The level (+1/0) is shallow: no deeper state of its electron was found by a search that began in PBEsol, and a hydrogen-like model with a calculated band mass of 0.22 free-electron masses binds it by roughly 0.025 eV.", "At a charge of +1, it has 4 O at 2.20 Å. At a charge of +2, with one unpaired electron and 41% of the atoms' spin on one Ag, it has 6 O at 2.02 to 2.34 Å. At a charge of +3, it has 6 O at 1.94 to 2.28 Å.", "At a charge of +1 the defect can capture a hole from the valence-band top, which frees 1.43 eV. The atoms then move, by 8.6 amu^½ Å in mass-weighted distance. Any error in HSE06's gap passes into these energies. With the atoms held, the captured hole's level lies near its band as the supercell's own run has that, which needn't be at the edge from which these energies count. So it may be mixed with that band's states, which would weaken the forces, and the relaxation energy, the phonons' energy, the Huang–Rhys factor, the barrier and any emission aren't settled. This isn't the light of a transition within Ag's own d or f shells, which wasn't calculated. The hole is taken from its band's edge, though by this method it first traps itself in this crystal, by 0.19 eV, which would lower the zero-phonon line by as much. In our tests of an earlier version of this method in GaN, emission peaks were 0.15 to 0.9 eV too low, or 4 to 26% of its gap.", "Where Ag has a partly filled d or f shell, its levels are less sure, since r²SCAN misplaces such a shell. No search was made for a distortion that traps its electron on the host's atoms, and one so light is taken to stay free.", "With the Fermi level less than 0.09 eV above the valence-band top its energy is below zero, so it would form until it had pushed the Fermi level back.", "The size correction reaches 2.3 eV in the first supercell, so the energy at a charge of +3 is less sure. The level (+3/+2) lies inside r²SCAN's own valence band, and would leave the gap if it moved with that edge to HSE06's. HSE06 often makes so wide a gap too narrow, by a few tenths of an eV or, in the widest, by over 2 eV, so levels may lie further from one edge or both than is given, and one just inside the true gap may be missed. The edges' error also passes into the formation energies of charged states, and of those with a shallow or localised carrier.", "The chemical potentials rest on energies at 0 K in r²SCAN, by our DFT code, of the elements, the host and any competing phases, each relaxed within its symmetry and searched for lower magnetic states in small cells. Those phases were picked from lists of known and predicted crystals by earlier calculations and learned potentials' estimates, so one may have been missed. Unmeasured cells that seem to be only the host with a little of the guest weren't counted.", "No charge more positive than +3 was calculated, though it may reach one, so a level may be missing, and the formation energy too high."], "on HSE06": ["Our DFT code then relaxed the perfect cell and four of the defect's structures in HSE06, on the same lattice. The perfect cell's atoms hardly moved. The valence-band top and the gap of 2.86 eV are HSE06's by our DFT code for the crystal's own cell, whose atoms were relaxed likewise, but on a k-mesh and with its symmetry kept. That widened the gap by 0.01 eV.", "At each structure's end our DFT code searched for a lower electronic state, with the net spin free. The atoms were held in that search, so it can miss a state that is lower only once they have moved. For the states that count it found none more than 0.03 eV lower.", "With r²SCAN, VASP also relaxed the states that are stable or nearly so in a larger supercell, of 144 atoms whose images lie 13.5 Å apart, and corrected them likewise. That changed their energies by +0.07 eV at +3, +0.07 eV at +2 and +0.04 eV at +1. HSE06 wasn't run in that cell, and its energies at those charges are given the same changes. Any other charge takes the change of the nearest one that was repeated.", "As the Fermi level rises through the gap, the defect's charge goes from +3 to +2, then +1, then 0. (+3/+2) lies 0.33 eV above the valence-band top and 2.53 eV below the conduction-band bottom. (+2/+1) lies 1.25 eV above the valence-band top and 1.61 eV below the conduction-band bottom. (+1/0) is shallow: no deeper state of its electron was found, and a hydrogen-like model with a calculated band mass of 0.22 free-electron masses binds it by roughly 0.025 eV. No negative state was found to be stable in the gap.", "Counting from the valence-band top, the study from r²SCAN's energies, in HSE06's gap of 2.85 eV on r²SCAN's structure, has (+3/+2) at 0.62 eV; (+2/+1) at 1.43 eV; (+1/0) shallow, about 0.025 eV from the conduction-band bottom by a hydrogen-like model.", "At a charge of +1, it has 4 O at 2.18 Å. At a charge of +2, with one unpaired electron and 45% of the atoms' spin on one Ag, it has 6 O at 2.00 to 2.33 Å. At a charge of +3, it has 6 O at 1.90 to 2.26 Å.", "In HSE06 some of the charge is in a band at a charge of 0, so that state is left out.", "The defect's own relaxation in HSE06 gained 0.04 eV at +3, 0.02 eV at +2 and 0.01 eV at +1.", "At a charge of +2 the defect can capture an electron from the conduction-band bottom, which frees 1.61 eV. The atoms then move, by 8.6 amu^½ Å in mass-weighted distance, and give 1.12 eV to phonons, so the emission peaks at 0.49 eV. Of that relaxation, 0.30 eV is the correction for the cell's size, mostly for the ions' polarisation beyond it. The motion and its forces are only those within the cell. By the forces that set off that motion, the phonons' mean energy is 58 meV. That makes the band 0.60 eV wide at half its height in the cold, and 0.67 eV at 300 K. The two states' parabolas cross 0.05 eV up, which is the classical barrier to capture without light. Any error in HSE06's gap passes into these energies. Stiff modes rule the phonons' mean energy, and far softer ones the atoms' motion, so that Huang–Rhys factor can't be trusted. This isn't the light of a transition within Ag's own d or f shells, which wasn't calculated. By these energies so much of what the capture frees goes to phonons that it would hardly give light, so its peak and width are only for information. This hybrid's light, as it's calculated here, wasn't checked against measurement.", "Where Ag has a partly filled d or f shell, its levels are less sure, since its starting structures and spins come from semilocal functionals, and a hybrid too can misplace such a shell. No search was made for a distortion that traps its electron on the host's atoms, and one so light is taken to stay free.", "These further numbers aren't settled. A state at a charge of 0 isn't counted, since some of the charge is in a band. If it is counted, then by HSE06's own states, at +3, +2, +1 and 0, (+1/0) lies 0.55 eV inside the conduction band. The energy of so spread an electron depends on the cell. At its one k-point, the perfect crystal's lowest empty level lies 1.00 eV above the conduction-band bottom, and the electron gains up to 0.15 eV by exchange with itself.", "A shallow level's depth isn't the hybrid's own, since the model takes the mass and permittivity that the study in r²SCAN used. HSE06 often makes so wide a gap too narrow, by a few tenths of an eV or, in the widest, by over 2 eV, so levels may lie further from one edge or both than is given, and one just inside the true gap may be missed."], "on DD-RSH-CAM": ["Our DFT code then relaxed the perfect cell and four of the defect's structures in DD-RSH-CAM, on the same lattice. The perfect cell's atoms moved by up to 0.01 Å, which gained 0.02 eV, and the defect's structures were given the same moves beforehand. The valence-band top and the gap of 4.14 eV are DD-RSH-CAM's by our DFT code for the crystal's own cell, whose atoms were relaxed likewise, but on a k-mesh and with its symmetry kept. That widened the gap by 0.02 eV. DD-RSH-CAM's share of exact exchange falls from 100% at short range to 24% at long range, which is the inverse of the crystal's electronic permittivity, and is half way between at 0.3 Å.", "At each structure's end our DFT code searched for a lower electronic state, with the net spin free. The atoms were held in that search, so it can miss a state that is lower only once they have moved. For the states that count it found none more than 0.03 eV lower.", "With r²SCAN, VASP also relaxed the states that are stable or nearly so in a larger supercell, of 144 atoms whose images lie 13.5 Å apart, and corrected them likewise. That changed their energies by +0.07 eV at +3, +0.07 eV at +2 and +0.04 eV at +1. DD-RSH-CAM wasn't run in that cell, and its energies at those charges are given the same changes. Any other charge takes the change of the nearest one that was repeated.", "As the Fermi level rises through the gap, the defect's charge goes from +3 to +2, then +1, then 0. (+3/+2) lies 0.98 eV above the valence-band top and 3.16 eV below the conduction-band bottom. (+2/+1) lies 2.19 eV above the valence-band top and 1.95 eV below the conduction-band bottom. (+1/0) is shallow: no deeper state of its electron was found, and a hydrogen-like model with a calculated band mass of 0.22 free-electron masses binds it by roughly 0.025 eV. No negative state was found to be stable in the gap.", "Counting from the valence-band top, the study from r²SCAN's energies, in HSE06's gap of 2.9 eV, has (+3/+2) at 0.62 eV; (+2/+1) at 1.43 eV; (+1/0) shallow, about 0.025 eV from the conduction-band bottom by a hydrogen-like model. That puts (+3/+2) 2.23 eV and (+2/+1) 1.42 eV below HSE06's conduction-band bottom.", "At a charge of +1, it has 4 O at 2.17 Å. At a charge of +2, with one unpaired electron and 47% of the atoms' spin on one Ag, it has 6 O at 1.98 to 2.32 Å. At a charge of +3, it has 6 O at 1.88 to 2.25 Å.", "In DD-RSH-CAM some of the charge is in a band at a charge of 0, so that state is left out.", "The defect's own relaxation in DD-RSH-CAM gained 0.13 eV at +3, 0.07 eV at +2 and 0.05 eV at +1.", "At a charge of +1 the defect can capture a hole from the valence-band top, which frees 2.19 eV. The atoms then move, by 8.6 amu^½ Å in mass-weighted distance, and give 1.47 eV to phonons, so the emission peaks at 0.72 eV. Of that relaxation, 0.31 eV is the correction for the cell's size, mostly for the ions' polarisation beyond it. The motion and its forces are only those within the cell. By the forces that set off that motion, the phonons' mean energy is 46 meV. That makes the band 0.61 eV wide at half its height in the cold, and 0.73 eV at 300 K. The two states' parabolas cross 0.09 eV up, which is the classical barrier to capture without light. Any error in DD-RSH-CAM's gap passes into these energies. Stiff modes rule the phonons' mean energy, and far softer ones the atoms' motion, so that Huang–Rhys factor can't be trusted. This isn't the light of a transition within Ag's own d or f shells, which wasn't calculated. By these energies so much of what the capture frees goes to phonons that it would hardly give light, so its peak and width are only for information. This hybrid's light, as it's calculated here, wasn't checked against measurement.", "Where Ag has a partly filled d or f shell, its levels are less sure, since its starting structures and spins come from semilocal functionals, and a hybrid too can misplace such a shell. No search was made for a distortion that traps its electron on the host's atoms, and one so light is taken to stay free.", "These further numbers aren't settled. A state at a charge of 0 isn't counted, since some of the charge is in a band. If it is counted, then by DD-RSH-CAM's own states, at +3, +2, +1 and 0, (+1/0) lies 0.28 eV inside the conduction band. The energy of so spread an electron depends on the cell. At its one k-point, the perfect crystal's lowest empty level lies 1.07 eV above the conduction-band bottom, and the electron gains up to 0.45 eV by exchange with itself.", "A shallow level's depth isn't the hybrid's own, since the model takes the mass and permittivity that the study in r²SCAN used. In our tests on oxides of Zn, Cd or main-group metals, DD-RSH-CAM's gap was usually wider than the measured one, in nine of them by 0.7 eV on average. So this gap may be too wide, and levels may lie nearer one edge or both than is given.", "No charge more positive than +3 was calculated, though it may reach one, so a level may be missing, and the formation energy too high."]}, "run_times": ["HSE06 single point, with a search for lower states, in our DFT code (72 atoms): 282 s on 8 vCPUs (AMD EPYC).", "HSE06 relaxation, with a search for lower states, in our DFT code, 2 runs (72 to 73 atoms): 135 to 381 s each on 8 vCPUs (AMD EPYC).", "HSE06 band edges of the host in our DFT code (6 atoms): 7 s on 16 vCPUs (AMD EPYC).", "HSE06 relaxation of the host's own cell in our DFT code (6 atoms): 16 s on 8 vCPUs (AMD EPYC).", "HSE06 band edges of the host in our DFT code (6 atoms): 15 s on 8 vCPUs (AMD EPYC).", "HSE06 relaxation, with a search for lower states, in our DFT code, 4 runs (73 atoms): 18 to 29 s each on one H200.", "DD-RSH-CAM single point, with a search for lower states, in our DFT code (72 atoms): 334 s on 8 vCPUs (AMD EPYC).", "DD-RSH-CAM relaxation, with a search for lower states, in our DFT code (72 atoms): 217 s on 8 vCPUs (AMD EPYC).", "DD-RSH-CAM band edges of the host in our DFT code (6 atoms): 11 s on 16 vCPUs (AMD EPYC).", "DD-RSH-CAM relaxation of the host's own cell in our DFT code (6 atoms): 16 s on 8 vCPUs (AMD EPYC).", "DD-RSH-CAM band edges of the host in our DFT code (6 atoms): 15 s on 8 vCPUs (AMD EPYC).", "DD-RSH-CAM relaxation, with a search for lower states, in our DFT code, 4 runs (73 atoms): 29 to 36 s each on one H200.", "HSE06 single point, with a search for lower states, in our DFT code (73 atoms): 12 s on one H200.", "DD-RSH-CAM single point, with a search for lower states, in our DFT code (73 atoms): 29 s on one H200.", "HSE06 single point of a reference in our DFT code (1 atoms): 16 s on 8 vCPUs (AMD EPYC).", "r²SCAN single point, with a search for lower states, in our DFT code, 4 runs (72 to 73 atoms): 32 to 100 s each on 8 vCPUs (AMD EPYC).", "r²SCAN single point of a reference in our DFT code (1 atoms): 4 s on 8 vCPUs (AMD EPYC).", "G₀W₀ of the host in our DFT code (6 atoms): 6 s on 16 vCPUs (AMD EPYC).", "G₀W₀ of a doped supercell in our DFT code, 2 runs (73 atoms): 68 s each on 16 vCPUs (Intel Xeon)."]}